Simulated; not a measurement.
{"formula": "Ba2RhAuGe", "space_group": "P4/nmm", "property": "electric field gradients and quadrupole couplings", "method": {"name": "r²SCAN", "program": "dft", "known_error": "These runs use's own PAW data, which differ from the ground state's."}, "notes": ["The gradients are for atoms at rest. Vzz is the tensor's principal value of largest size. A coupling is the size of eQVzz/h, for the isotope's tabulated quadrupole moment Q (Stone, IAEA, INDC(NDS)-0833, 2021). A site's number counts its element's sites in the structure's order.", "Spin–orbit coupling is left out, which can move the gradients at and beside Au. In our tests it moved some heavy elements' by next to nothing, and Bi's in Bi₂Se₃ by over half."], "caution": "Some of these results are doubtful; see the notes after them.", "structure": {"origin_choice": 2, "cell": {"a": 4.404, "c": 16.1}, "sites": [["Ba", "2c", 0.25, 0.25, 0.1681], ["Ba", "2c", 0.25, 0.25, 0.5937], ["Rh", "2a", 0.75, 0.25, 0], ["Au", "2c", 0.25, 0.25, 0.3812], ["Ge", "2c", 0.25, 0.25, 0.9265]], "relaxed_in": "r²SCAN", "starting_structure": "a calculated one from the Alexandria database"}, "values": {"sites": {"Ba1": {"Vzz_1e21_V_per_m2": -11.0, "asymmetry": 0.0, "isotope": "137Ba", "quadrupole_coupling_size_MHz": 62.6, "highest_NQR_line_MHz": 31.3}, "Ba2": {"Vzz_1e21_V_per_m2": 3.3, "asymmetry": 0.0, "isotope": "137Ba", "quadrupole_coupling_size_MHz": 18.8, "highest_NQR_line_MHz": 9.42}, "Rh": {"Vzz_1e21_V_per_m2": -1.23, "asymmetry": 0.0}, "Au": {"Vzz_1e21_V_per_m2": -20.1, "asymmetry": 0.0, "Vzz_axis": "along c (towards a neighbouring Ba)", "isotope": "197Au", "quadrupole_coupling_size_MHz": 265, "highest_NQR_line_MHz": 133}, "Ge": {"Vzz_1e21_V_per_m2": -0.95, "asymmetry": 0.0, "isotope": "73Ge", "quadrupole_coupling_size_MHz": 4.52, "highest_NQR_line_MHz": 0.753}}}, "ground_state": {"method": "r²SCAN", "program": "dft", "energy_above_hull_meV_per_atom": 64, "magnetic_order": "none"}, "notes_on_the_results": {"notes": ["By Löwdin's projections in the DFT code, Au's d orbitals hold 9.69 electrons, and dxy + dx²−y² − (dxz + dyz)/2 − dz² is −0.02, with z along the axis of Vzz. These counts move charge from anions to cations, so they compare only between sites with like neighbours, and to about 0.03 electron. A positive imbalance makes Vzz more positive, but uneven p orbitals, which aren't counted, often outweigh it.", "The gradient at Au is less sure than the known error says. Those of linear gold(I) were 11 to 38% too small, and those of square-planar gold(III) up to 1.9 mm/s off, most of all where the measured one is near zero.", "At Ba1, Ba2, Rh and Ge, a coarser mesh of k-points may change the gradient by up to a quarter, or by 0.04 × 10²¹ V/m² where it is small."]}, "run_times": {"this_property": ["r²SCAN single point with electric field gradients (10 atoms, 1,352 k-points): 2.2 min on 4 vCPUs (Intel Xeon).", "r²SCAN single point with electric field gradients on a coarser k-mesh as a check (10 atoms, 600 k-points): 32 s on 4 vCPUs (Intel Xeon).", "r²SCAN single point (10 atoms, 363 k-points): 54 s on 4 vCPUs (Intel Xeon).", "Together these used 14 vCPU-minutes."]}}